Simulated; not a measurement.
{"formula": "BaAg4Zn4", "space_group": "I4/m", "property": "relaxed structure and formation energy", "method": {"name": "r²SCAN", "program": "dft", "known_error": "On alloys and other crystals with few anions or none in our tests, it missed measured formation enthalpies by 0.05 eV per atom and volumes by 1.5% on average. Its competing phases and elements may have used any of our builds. Put on one zero, their energies agreed within 0.13 meV per atom in nine of ten, but about one magnetic run in fifty ended in another state."}, "notes": ["The hull is built from a list of measured and predicted phases of these elements, in the same method. Most of those were relaxed by a learned potential and then loosely by DFT, which in a few left the potential's cell as it was.", "In our tests the cohesive energies of 22 transition metals missed by 0.4 eV per atom on average, and a compound carries its elements' errors in proportion.", "The states at the Fermi level are averaged over about 0.1 eV.", "The formation energy is relative to bcc Ba, fcc Ag and hcp Zn.", "Our list of phases has no other structure of this formula, so none was compared."], "structure": {"cell": {"a": 9.192, "c": 4.515}, "sites": [["Ba", "2a", 0, 0, 0], ["Ag", "8h", 0.1205, 0.4108, 0], ["Zn", "8h", 0.2218, 0.6755, 0]], "relaxed_in": "r²SCAN", "before_relaxation": {"source": "a calculated one from the Alexandria database", "space_group": "I4/m", "cell": {"a": 9.4, "c": 4.489}, "sites": [["Ba", "2a", 0, 0, 0], ["Ag", "8h", 0.1218, 0.4132, 0], ["Zn", "8h", 0.231, 0.671, 0]]}}, "values": {"formation_energy_eV_per_atom": -0.118, "energy_above_hull_meV_per_atom": 67, "cohesive_energy_eV_per_atom": 2.27, "band_gap_eV": 0.0, "states_at_fermi_level_per_eV_per_atom": 0.35, "unenhanced_sommerfeld_coefficient_mJ_per_K2_per_mol_of_atoms": 0.83, "density_g_per_cm3": 7.23, "volume_Å3_per_atom": 21.19, "magnetic_order": "none", "dimensions_of_bonding": 3, "is_polar": false, "nearest_neighbours_Å": {"Ag–Zn": 2.56, "Ba–Zn": 3.61}, "neighbours": {"Ba": "12 Zn (4 at 3.61 and 8 at 3.77 Å), 12 Ag (4 at 3.93 and 8 at 4.23 Å) and 2 Ba at 4.51 Å", "Ag": "5 Zn (1 at 2.56, 3 at 2.61 and 1 at 3.25 Å), 5 Ag (1 at 2.76 and 4 at 2.98 Å) and 1 Ba at 3.93 Å", "Zn": "5 Ag (1 at 2.56, 3 at 2.61 and 1 at 3.25 Å), 2 Zn at 2.69 Å and 3 Ba (1 at 3.61 and 2 at 3.77 Å)"}, "lowest_mixture_of_other_formulas": [{"formula": "BaAg4Zn9", "space_group": "I4/mcm", "share_of_atoms": 0.475, "formation_energy_eV_per_atom": -0.174, "structure_is_from": "Alexandria"}, {"formula": "BaAg3Zn2", "space_group": "Cmcm", "share_of_atoms": 0.417, "formation_energy_eV_per_atom": -0.225, "structure_is_from": "OQMD"}, {"formula": "BaAg13", "space_group": "Fm-3c", "share_of_atoms": 0.108, "formation_energy_eV_per_atom": -0.075, "structure_is_by_analogy": true}], "energy_above_that_mixture_meV_per_atom": 67}, "notes_on_the_results": {"notes": ["DFT reaches this structure both by itself and after a learned potential has taken the relaxation's first steps. No distortion of lower symmetry was looked for, except any that an order of spins or orbitals brings, so the crystal may be unstable against one.", "No lower state came from starting with parallel spins."]}, "run_times": {"relaxation_and_ground_state": ["The learned potential PET-MAD, first guess at the structure, which DFT may not use (9 atoms): 18 s on 4 vCPUs (AMD EPYC).", "r²SCAN single point, 5 runs (9 atoms): from 8 s (45 k-points, spin-polarised) to 23 s (160 k-points, spin-polarised, light settings) on 4 vCPUs, summing to 66 s.", "r²SCAN single point (9 atoms, 648 k-points): 8 s on 16 vCPUs (AMD EPYC).", "r²SCAN relaxation, 2 runs (9 atoms): 9 s (192 k-points, 6 steps) and 13 s (648 k-points, 4 steps) on 16 vCPUs (AMD EPYC).", "r²SCAN relaxation (9 atoms, 81 k-points, 4 steps): 17 s on 4 vCPUs (Intel Xeon).", "r²SCAN single point with band energies (9 atoms, 320 k-points, bands at 166 k-points): 17 s on 16 vCPUs (Intel Xeon).", "Together these used 19 vCPU-minutes."]}}